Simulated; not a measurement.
{"formula": "SrAu3Sn3", "space_group": "Pmmn", "property": "Mössbauer parameters", "of": {"nucleus": "197Au"}, "method": {"name": "r²SCAN", "program": "dft", "known_error": "Those of linear gold(I) were 11 to 38% too small, and those of square-planar gold(III) up to 1.9 mm/s off, most of all where the measured one is near zero."}, "notes": ["Spin–orbit coupling is left out, which can move the gradients at and beside Au and Sn. In our tests it moved some heavy elements' by next to nothing, and Bi's in Bi₂Se₃ by over half.", "The line was fitted to shifts from −1.47 to +2.45 mm/s, so one outside that range may be further off."], "caution": "Some of these results are doubtful; see the notes after them.", "values": {"sites": {"Au1": {"isomer_shift_mm_per_s": null, "quadrupole_splitting_mm_per_s": 0.41, "Vzz_1e21_V_per_m2": 3.59, "asymmetry": 0.69, "Vzz_axis": "along c (towards a neighbouring Sn)"}, "Au2": {"isomer_shift_mm_per_s": null, "quadrupole_splitting_mm_per_s": 1.25, "Vzz_1e21_V_per_m2": 11.7, "asymmetry": 0.07, "Vzz_axis": "at 75° to its shortest bond (to Sn)"}}}, "structure": {"origin_choice": 2, "cell": {"a": 4.725, "b": 7.505, "c": 9.514}, "sites": [["Sr", "2a", 0.25, 0.25, 0.2177], ["Au", "2b", 0.25, 0.75, 0.4205], ["Au", "4e", 0.25, 0.0314, 0.9127], ["Sn", "2b", 0.25, 0.75, 0.1133], ["Sn", "4e", 0.25, 0.0412, 0.6205]], "relaxed_in": "r²SCAN", "starting_structure": "a calculated one from the Open Quantum Materials Database"}, "ground_state": {"method": "r²SCAN", "program": "dft", "energy_above_hull_meV_per_atom": 26, "magnetic_order": "none"}, "notes_on_the_results": {"notes": ["The parameters are for atoms at rest. Velocities are for the γ ray of 77.3 keV. The splitting has the sign of eQVzz, for the ground level's tabulated quadrupole moment Q of +547 mb (Stone, IAEA, INDC(NDS)-0833, 2021). A site's number counts its element's sites in the structure's order.", "At Au1 the isomer shift comes out as +2.82 mm/s.", "At Au1, a coarser mesh of k-points changes the quadrupole splitting by 0.05 mm/s.", "At Au2 the isomer shift comes out as +3.10 mm/s.", "By Löwdin's projections in the DFT code, Au1's d orbitals hold 9.60 electrons, and dxy + dx²−y² − (dxz + dyz)/2 − dz² is −0.04, with z along the axis of Vzz; Au2's d orbitals hold 9.67 electrons, and dxy + dx²−y² − (dxz + dyz)/2 − dz² is −0.02, with z along the axis of Vzz. These counts move charge from anions to cations, so they compare only between sites with like neighbours, and to about 0.03 electron. A positive imbalance makes Vzz more positive, but uneven p orbitals, which aren't counted, often outweigh it.", "The isomer shift is against a source in Pt, from the density at the nucleus by a straight line that is fitted to the measured shifts of 12 sites. It misses those by nearly a fifth of their range, so the shift isn't given as a value."]}, "run_times": {"this_property": ["r²SCAN single point with electric field gradients (14 atoms, 588 k-points): 4.2 min on 4 vCPUs (Intel Xeon).", "r²SCAN single point with electric field gradients on a coarser k-mesh as a check (14 atoms, 280 k-points): 75 s on 4 vCPUs (Intel Xeon).", "r²SCAN single point (14 atoms, 280 k-points): 20 s on 16 vCPUs (AMD EPYC).", "Together these used 27 vCPU-minutes."]}}